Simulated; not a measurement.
{"material": "amorphous SiO₂/largely crystalline HfO₂ with an oxide layer of 50% Nb and 50% Sc, at 10.9×10¹⁴ cations/cm²", "family": "thinner and thicker dipole layers between amorphous silica and largely crystalline hafnia", "design": {"dopant": "Nb", "codopant": "Sc", "share": 50, "cations": 12}, "added_cations_1e14_per_cm2": {"Nb": 5.44, "Sc": 5.44}, "method": "Learned potentials made this structure. NEP89 quenched the two films, and PET-MAD relaxed them, and then, with every mass set to 25 u, melted the middle of the stack at 5000 K, held it at 3200 K for 4.5 ps, cooled it to 1400 K in 9 ps and then to 100 K, and relaxed it. r²SCAN at 500 eV (PAW, Γ point, dipole correction) then relaxed it for up to 12 steps, towards 0.12 eV/Å. Atoms tagged 0 stayed where the potentials put them, and those tagged 2 moved as one body. The undoped stacks' and crystalline oxides' values were calculated beforehand in the DFT code, with the same PAW files. A threshold shift is the vacuum step of a blank, which is the same stack with a layer of HfO₂, less this stack's. The blank's layer has as many cations as this one. What HSE06 adds to the blank is taken from a blank with eight. No cell was tested for whether bonds still join the silica to the hafnia.", "check_against_measurements": "At this dose the method failed its check. With La, Al and Y, mean shifts from the blank were 0.37 V off, where predicting no shift gives 0.29, though the three came out in the measured order. From the stack with no layer, which wasn't the check's zero, they were 0.20 V off. The measured values were interpolated or scaled from other doses, and the other elements and quantities are unchecked at this one. No measured shift was compared for Nb. Measured with Sc alone, in other stacks: −0.05 V for a whole film of its oxide, with fixed charge taken out (Adachi et al., ECS Transactions 11(4), 157, 2007).", "limits": "There is no silicon channel, gate metal or fixed charge, and the layer was put at the interface by hand. The potentials have no explicit long-range electrostatics. PET-MAD's energies favour large dipoles more than r²SCAN's do, so it probably exaggerates differences between layers. The slab's free faces can set its gap. The melt's height is fixed by an assumed volume for each oxide, which the added thickness mostly repeats.", "note": "This is one small glass. Its step scatters from glass to glass by 0.6 to 1.2 V, depending on the layer, so only the mean of many is a prediction. A state's shares are as the DFT code divides it among the atoms, and another division would give other shares.", "zero_of_the_shifts": "The blank only adds HfO₂ to HfO₂, which should shift nothing, yet its vacuum step lies 0.41 ± 0.05 V from that of the stack with no layer, for an unknown cause. So the zero of these shifts is unsure by about that much, and those from the blank were mostly more negative than the measured ones. This layer's mean shift is negative from the blank and positive from the stack with no layer, so the calculation doesn't show which way it moves a threshold.", "threshold_shift_of_all_cells_V": {"mean": -0.199, "standard_error": 0.065, "cells": 128, "mean_from_the_stack_with_no_layer": 0.211}, "r2SCAN": {"vacuum_step_hafnia_less_silica_eV": -1.616, "slab_gap_eV": 3.417, "highest_filled_state_shares": {"Si": 0.0, "O": 0.95, "Hf": 0.04, "Nb": 0.0, "Sc": 0.01}, "lowest_empty_state_shares": {"Si": 0.03, "O": 0.34, "Hf": 0.0, "Nb": 0.62, "Sc": 0.01}, "threshold_shift_V": -0.46, "largest_force_left_eV_per_angstrom": 0.103, "dopants": {"Nb": {"effective_coordination_number": 4.34, "oxygen_bond_angstrom": 1.906, "share_of_its_oxygens_on_Si": 0.33, "share_of_its_oxygens_on_Hf": 0.44}, "Sc": {"effective_coordination_number": 4.89, "oxygen_bond_angstrom": 2.076, "share_of_its_oxygens_on_Si": 0.31, "share_of_its_oxygens_on_Hf": 0.42}}, "Si_O_Si_bridges": 39, "oxygens_on_one_Si": 18, "O_O_bonds": 0}, "structure_from_the_learned_potentials": {"cell_angstrom": [10.5, 10.5, 31.0], "elements": "Si Si Si O O Si O Si O O O O O Si O Si O Si O O O Si O O Si O O O O O Si Si Si O Si Si O Si O O O O Si O Si O O O O O Si Si O O O Si Si O O O Si O O Si O O O O O O O O Hf O O O Hf O O O O O O O O O O O Hf Hf O O O O Hf O Hf Hf Hf Hf Hf O O O O Hf O Hf O Hf Hf O O O O Hf O O Hf O Hf Hf Hf O O Hf Hf O Hf Hf O O O O Hf O O O O O O O O O O O O Nb O Sc O Sc O O O Sc O O O Sc O Nb O O O O Nb O O O Sc Sc O O Nb Nb O O Nb O", "tags": "100000100111101010100010000011111100110000011010001111111110111101101000122212212212222111111221112121211212122211211122211221112212212111221221111111111111111111111111111111111111", "positions_angstrom": [[2.414, 3.771, 13.452], [4.351, 6.326, 9.005], [2.448, 8.462, 8.156], [2.838, 4.144, 6.316], [7.627, 9.33, 5.458], [5.653, 1.527, 7.906], [5.198, 0.702, 9.209], [7.677, 0.293, 6.153], [6.146, 0.677, 6.586], [2.452, 10.495, 12.958], [8.3, 7.698, 12.381], [4.147, 6.381, 10.601], [2.919, 6.972, 12.552], [7.079, 5.138, 6.259], [8.84, 10.15, 12.029], [1.261, 4.443, 6.566], [3.048, 0.972, 10.628], [0.442, 7.311, 6.507], [4.365, 9.197, 10.838], [1.574, 8.473, 6.773], [0.241, 3.421, 5.765], [9.214, 2.897, 6.081], [8.15, 5.113, 12.621], [8.537, 1.519, 5.422], [8.112, 7.9, 6.088], [5.745, 7.101, 8.847], [7.882, 7.853, 7.709], [10.353, 6.924, 7.958], [10.406, 3.614, 10.567], [0.78, 0.576, 15.245], [0.092, 7.495, 9.464], [9.426, 8.683, 11.808], [7.558, 6.398, 11.835], [0.186, 6.115, 10.281], [7.291, 6.694, 8.698], [4.309, 4.074, 6.995], [5.98, 9.411, 13.0], [5.637, 9.133, 14.576], [3.362, 9.729, 8.504], [4.557, 2.524, 7.307], [8.149, 4.062, 5.697], [8.451, 0.153, 7.571], [8.473, 1.536, 8.439], [9.531, 8.456, 10.179], [3.96, 10.424, 9.825], [7.405, 5.312, 7.85], [1.478, 8.332, 9.443], [3.285, 7.091, 8.07], [7.002, 2.208, 8.509], [9.685, 7.836, 5.654], [5.67, 6.494, 15.801], [9.465, 1.0, 11.413], [7.764, 6.328, 10.206], [2.787, 3.298, 14.925], [2.227, 8.96, 20.29], [6.59, 6.174, 18.53], [1.97, 1.074, 11.831], [8.92, 1.212, 9.921], [6.264, 7.678, 14.852], [4.376, 4.826, 8.429], [3.132, 5.591, 11.616], [5.977, 6.778, 12.198], [3.673, 4.47, 12.652], [0.798, 4.661, 9.795], [0.984, 4.418, 8.186], [0.557, 0.686, 11.228], [7.786, 2.798, 19.434], [9.368, 2.627, 7.679], [0.318, 8.338, 12.539], [7.318, 6.586, 5.524], [1.026, 5.926, 5.928], [5.529, 4.662, 6.069], [0.852, 9.901, 21.482], [3.823, 6.384, 23.755], [6.31, 1.137, 25.514], [3.823, 9.883, 23.757], [6.655, 3.015, 21.344], [6.352, 6.384, 23.558], [1.105, 6.38, 23.579], [3.386, 6.361, 18.75], [6.309, 4.635, 25.512], [3.51, 1.13, 25.575], [5.225, 1.12, 21.946], [8.75, 8.131, 25.578], [1.064, 4.63, 25.535], [6.31, 8.14, 25.508], [9.079, 2.877, 23.763], [6.676, 0.568, 18.118], [6.452, 9.811, 21.457], [3.93, 7.938, 20.003], [5.016, 9.939, 19.839], [0.109, 4.586, 22.031], [4.922, 2.098, 17.111], [6.352, 9.891, 23.554], [2.361, 6.381, 25.158], [6.605, 5.258, 15.295], [0.987, 6.272, 21.343], [9.751, 6.96, 17.95], [10.197, 1.128, 24.058], [9.236, 1.347, 19.815], [7.602, 9.882, 25.142], [6.129, 7.074, 17.29], [1.106, 9.882, 23.577], [10.485, 10.205, 19.696], [3.18, 3.09, 21.173], [2.361, 2.879, 25.158], [7.757, 4.648, 21.495], [10.194, 4.628, 24.06], [5.069, 8.178, 21.836], [7.602, 6.381, 25.145], [2.361, 9.881, 25.159], [9.079, 9.879, 23.761], [7.658, 8.256, 21.445], [10.27, 1.233, 21.841], [6.354, 2.88, 23.555], [1.184, 2.894, 21.46], [0.139, 2.793, 19.67], [7.8, 2.75, 16.593], [7.602, 2.878, 25.144], [3.51, 8.131, 25.574], [4.941, 4.633, 24.039], [3.853, 4.766, 20.133], [6.874, 6.411, 21.518], [1.107, 2.875, 23.576], [3.825, 2.882, 23.759], [4.724, 0.01, 17.611], [3.898, 1.341, 20.447], [5.596, 6.432, 19.864], [4.94, 8.135, 24.036], [4.942, 1.133, 24.038], [2.226, 0.9, 21.414], [1.066, 8.132, 25.535], [8.748, 4.628, 25.576], [1.765, 4.594, 20.203], [10.195, 8.131, 24.06], [0.046, 6.173, 19.561], [3.016, 6.47, 21.195], [0.873, 8.207, 17.686], [1.066, 1.132, 25.535], [8.752, 1.127, 25.577], [7.983, 6.573, 19.184], [9.08, 6.38, 23.766], [3.508, 4.632, 25.573], [2.923, 3.803, 18.196], [0.807, 2.831, 17.068], [6.199, 4.658, 18.107], [9.674, 6.506, 14.575], [4.674, 8.115, 12.314], [0.998, 5.679, 17.154], [1.626, 9.762, 18.499], [9.276, 0.878, 17.748], [9.742, 1.962, 15.862], [3.581, 8.801, 17.934], [2.267, 4.801, 10.505], [4.054, 8.822, 14.212], [9.82, 3.908, 12.437], [5.213, 4.671, 21.808], [8.616, 8.574, 17.248], [0.11, 8.06, 21.926], [2.641, 7.058, 17.025], [1.19, 4.879, 13.262], [6.573, 2.796, 17.895], [5.241, 2.874, 19.823], [5.965, 9.999, 15.912], [1.705, 8.187, 15.149], [3.3, 0.303, 16.022], [2.148, 9.977, 14.749], [7.668, 0.944, 21.109], [8.883, 5.438, 16.922], [8.578, 0.36, 15.276], [0.974, 6.957, 13.703], [2.899, 2.398, 16.631], [9.501, 3.642, 14.669], [3.068, 0.9, 18.575], [7.99, 10.242, 16.852], [1.098, 4.231, 18.346], [4.084, 6.341, 15.823], [9.152, 2.135, 12.475], [8.548, 5.186, 15.12], [1.887, 2.507, 12.559]]}, "structure_after_r2SCAN": {"cell_angstrom": [10.5, 10.5, 31.0], "elements": "Si Si Si O O Si O Si O O O O O Si O Si O Si O O O Si O O Si O O O O O Si Si Si O Si Si O Si O O O O Si O Si O O O O O Si Si O O O Si Si O O O Si O O Si O O O O O O O O Hf O O O Hf O O O O O O O O O O O Hf Hf O O O O Hf O Hf Hf Hf Hf Hf O O O O Hf O Hf O Hf Hf O O O O Hf O O Hf O Hf Hf Hf O O Hf Hf O Hf Hf O O O O Hf O O O O O O O O O O O O Nb O Sc O Sc O O O Sc O O O Sc O Nb O O O O Nb O O O Sc Sc O O Nb Nb O O Nb O", "tags": "100000100111101010100010000011111100110000011010001111111110111101101000122212212212222111111221112121211212122211211122211221112212212111221221111111111111111111111111111111111111", "positions_angstrom": [[2.409, 3.615, 13.436], [4.351, 6.326, 9.005], [2.448, 8.462, 8.156], [2.838, 4.144, 6.316], [7.627, 9.33, 5.458], [5.653, 1.527, 7.906], [5.226, 0.675, 9.205], [7.677, 0.293, 6.153], [6.146, 0.677, 6.586], [2.46, 10.337, 12.908], [8.29, 7.587, 12.4], [4.103, 6.316, 10.598], [2.865, 6.827, 12.533], [7.079, 5.138, 6.259], [8.822, 10.054, 12.008], [1.261, 4.443, 6.566], [3.08, 0.905, 10.632], [0.442, 7.311, 6.507], [4.39, 9.11, 10.793], [1.574, 8.473, 6.773], [0.241, 3.421, 5.765], [9.214, 2.897, 6.081], [8.123, 5.0, 12.592], [8.537, 1.519, 5.422], [8.112, 7.9, 6.088], [5.745, 7.101, 8.847], [7.882, 7.853, 7.709], [10.353, 6.924, 7.958], [10.372, 3.57, 10.54], [0.723, 0.372, 15.145], [0.119, 7.453, 9.472], [9.41, 8.583, 11.83], [7.542, 6.302, 11.825], [0.257, 6.076, 10.287], [7.291, 6.694, 8.698], [4.309, 4.074, 6.995], [5.952, 9.205, 12.993], [5.586, 8.875, 14.551], [3.362, 9.729, 8.504], [4.557, 2.524, 7.307], [8.149, 4.062, 5.697], [8.451, 0.153, 7.571], [8.473, 1.536, 8.439], [9.532, 8.366, 10.203], [4.001, 10.377, 9.822], [7.405, 5.312, 7.85], [1.482, 8.322, 9.446], [3.285, 7.091, 8.07], [7.002, 2.208, 8.509], [9.685, 7.836, 5.654], [5.582, 6.22, 15.742], [9.481, 0.886, 11.384], [7.764, 6.292, 10.198], [2.779, 3.092, 14.894], [2.177, 8.689, 20.238], [6.493, 5.879, 18.472], [1.973, 0.936, 11.809], [8.913, 1.176, 9.917], [6.197, 7.414, 14.812], [4.376, 4.826, 8.429], [3.116, 5.46, 11.604], [5.949, 6.64, 12.155], [3.664, 4.342, 12.645], [0.8, 4.602, 9.791], [0.984, 4.418, 8.186], [0.566, 0.555, 11.176], [7.734, 2.515, 19.385], [9.368, 2.627, 7.679], [0.297, 8.254, 12.58], [7.318, 6.586, 5.524], [1.026, 5.926, 5.928], [5.529, 4.662, 6.069], [0.802, 9.616, 21.417], [3.801, 6.088, 23.696], [6.288, 0.841, 25.455], [3.801, 9.587, 23.698], [6.604, 2.723, 21.283], [6.33, 6.088, 23.498], [1.083, 6.084, 23.519], [3.305, 6.081, 18.69], [6.287, 4.339, 25.452], [3.488, 0.834, 25.516], [5.184, 0.824, 21.892], [8.728, 7.836, 25.518], [1.042, 4.334, 25.475], [6.288, 7.844, 25.448], [9.057, 2.581, 23.704], [6.635, 0.295, 18.095], [6.405, 9.512, 21.391], [3.863, 7.644, 19.948], [4.967, 9.642, 19.773], [0.08, 4.293, 21.973], [4.867, 1.793, 17.065], [6.33, 9.595, 23.494], [2.34, 6.085, 25.099], [6.534, 4.993, 15.254], [0.949, 5.989, 21.293], [9.675, 6.685, 17.938], [10.175, 0.832, 23.999], [9.191, 1.068, 19.757], [7.581, 9.586, 25.083], [6.031, 6.788, 17.24], [1.084, 9.586, 23.518], [10.447, 9.94, 19.629], [3.127, 2.806, 21.096], [2.339, 2.583, 25.098], [7.703, 4.353, 21.447], [10.172, 4.332, 24.001], [5.029, 7.884, 21.778], [7.58, 6.085, 25.086], [2.339, 9.585, 25.099], [9.057, 9.584, 23.702], [7.606, 7.962, 21.365], [10.22, 0.957, 21.775], [6.332, 2.584, 23.496], [1.133, 2.607, 21.402], [0.084, 2.516, 19.608], [7.735, 2.461, 16.55], [7.58, 2.582, 25.085], [3.488, 7.835, 25.515], [4.919, 4.337, 23.979], [3.803, 4.474, 20.045], [6.817, 6.118, 21.443], [1.085, 2.579, 23.516], [3.803, 2.586, 23.7], [4.671, -0.283, 17.587], [3.835, 1.044, 20.407], [5.506, 6.137, 19.81], [4.918, 7.839, 23.977], [4.92, 0.837, 23.979], [2.178, 0.62, 21.398], [1.044, 7.836, 25.476], [8.726, 4.332, 25.516], [1.71, 4.327, 20.135], [10.173, 7.835, 24.001], [-0.038, 5.932, 19.553], [2.976, 6.179, 21.142], [0.801, 7.918, 17.656], [1.044, 0.837, 25.476], [8.73, 0.832, 25.517], [7.881, 6.264, 19.147], [9.058, 6.084, 23.706], [3.487, 4.336, 25.514], [2.878, 3.514, 18.142], [0.764, 2.542, 17.01], [6.093, 4.361, 18.072], [9.633, 6.313, 14.562], [4.628, 7.975, 12.249], [0.922, 5.395, 17.135], [1.572, 9.486, 18.428], [9.24, 0.616, 17.684], [9.681, 1.7, 15.779], [3.498, 8.522, 17.88], [2.273, 4.655, 10.499], [4.004, 8.612, 14.162], [9.813, 3.793, 12.421], [5.172, 4.367, 21.736], [8.541, 8.319, 17.267], [0.075, 7.78, 21.882], [2.564, 6.795, 16.977], [1.173, 4.71, 13.272], [6.506, 2.501, 17.849], [5.192, 2.545, 19.759], [5.907, 9.726, 15.893], [1.658, 7.983, 15.133], [3.208, 0.036, 16.001], [2.088, 9.762, 14.682], [7.627, 0.636, 21.048], [8.793, 5.2, 16.881], [8.531, 0.087, 15.227], [0.913, 6.79, 13.684], [2.857, 2.124, 16.578], [9.44, 3.448, 14.657], [3.01, 0.615, 18.54], [7.941, 9.983, 16.813], [1.046, 3.931, 18.293], [3.997, 6.079, 15.743], [9.221, 2.002, 12.482], [8.486, 4.987, 15.071], [1.874, 2.369, 12.529]]}, "run_times": ["melt and quench of 2 cells with the learned potential PET-MAD, 64 runs (180 atoms): 2,268 to 5,567 s each on 4 vCPUs (AMD EPYC, Intel Xeon).", "r²SCAN relaxation, 128 runs (180 atoms): 93 to 1,139 s each on 16 vCPUs (AMD EPYC, Intel Xeon).", "HSE06 single point, 4 runs (180 atoms): 490 to 1,133 s each on 16 vCPUs (AMD EPYC, Intel Xeon)."]}